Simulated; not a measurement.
{"formula": "Ba2TiGe2O8", "space_group": "P4bm", "property": "quasiparticle band gap", "method": {"name": "G₀W₀ from r²SCAN with the DFT code's correction for the incomplete basis, without phonons or spin–orbit coupling, but for the values that name the coupling", "program": "The DFT code, with the basis correction from", "known_error": "In our tests on 28 compounds of Ti, V or Cr, G₀W₀ from r²SCAN with the basis correction and the self-energy's diagonal alone missed 9 measured band gaps by 0.3 eV on average (by 6% in the median) and by 0.9 at worst, and was too wide in 7 and too narrow in 2. It lay from 0.27 eV below to 2.61 eV above the 19 measured optical gaps, which excitons can lower, and differed from them by 32% in the median. Spin–orbit coupling was included in 24 of those tests."}, "notes": ["For the gap with spin–orbit coupling, each band edge is moved as the coupling moves it in r²SCAN.", "Excitons absorb light below this gap: by some tens of meV in a covalent semiconductor, by up to several tenths of an eV in an oxide, and by 1 to 4 eV where molecular ions or separate groups, such as NO₂⁻ or VO₄³⁻, hold them.", "Coordinates of k are in the reciprocal axes of the conventional cell.", "The remaining notes are on the crystal's structure and ground state.", "A measured crystal that otherwise matches it is reported with a distortion to a lower symmetry, which the calculated one lacks."], "caution": "Some of these results are doubtful; see the notes after them.", "structure": {"cell": {"a": 8.762, "c": 5.365}, "sites": [["Ba", "4c", 0.172, 0.672, 0], ["Ti", "2a", 0, 0, 0.4425], ["Ge", "4c", 0.3681, 0.8681, 0.4784], ["O", "2a", 0, 0, 0.7568], ["O", "2b", 0.5, 0, 0.3414], ["O", "4c", 0.3729, 0.8729, 0.7972], ["O", "8d", 0.0806, 0.1985, 0.3296]], "relaxed_in": "r²SCAN", "starting_structure": "a measured one from the Crystallography Open Database"}, "values": {"band_gap_eV": 6.33, "gap_type": "indirect", "valence_top_at": "near k = (0.25, 0.25, 0.25)", "conduction_bottom_at": "Γ", "least_direct_gap_eV": 6.4, "least_direct_gap_at": "Γ", "numerical_error_eV": 0.25, "quasiparticle_weight_at_valence_top": 0.77, "quasiparticle_weight_at_conduction_bottom": 0.85, "gap_between_the_same_states_in_r²SCAN_eV": 4.51, "gap_between_the_same_states_with_bare_exchange_eV": 13.9, "band_gap_with_spin_orbit_eV": 6.33, "least_direct_gap_with_spin_orbit_eV": 6.41}, "ground_state": {"method": "r²SCAN", "program": "dft", "energy_above_hull_meV_per_atom": 9, "band_gap_eV": 4.5, "magnetic_order": "none"}, "notes_on_the_results": {"notes": ["In r²SCAN the valence-band top is at a point near k = (0.25, 0.25, 0), where G₀W₀'s band is too near its own top to tell which is higher.", "On 16 k-points, with the screening and the empty bands cut off at 100 eV, G₀W₀'s gap is an unconverged 5.85 eV between the final edge states. Extrapolating the mesh, from 8 and 16 points, changes that by −0.03 eV. The DFT code's own correction for the incomplete basis, taken from two further runs on that finer mesh, one without it and one with it and with the program's own choice of bands and screening cutoff, changes it by +0.51 eV. The numerical error is about ±0.25 eV, mostly from the basis. The basis's share of that error isn't measured for this crystal, but is taken as 40% of the correction, and at least 0.25 eV.", "The compact d levels of Ti converge very slowly with the basis in GW, so where they form a band edge, the gap rests on the DFT code's correction for that basis, and may be off by a few tenths of an eV. Its accuracy isn't established for Ti, where the error may be larger.", "Spin–orbit coupling changes r²SCAN's gap by under 0.02 eV.", "As is usual, this G₀W₀ takes only the self-energy's diagonal, and linearises the quasiparticle equation. The weights Z are from the runs without the basis correction.", "The DFT code gives the quasiparticle levels and their correction for the basis, and our own scripts extrapolate them in k-points and interpolate them onto a denser mesh of k-points.", "The remaining notes are on the crystal's structure and ground state.", "The crystal's relaxation began in space group Cmm2 with 26 atoms in the primitive cell, and ended within 0.03 Å of the higher symmetry of space group P4bm."]}, "run_times": {"this_property": ["G₀W₀@r²SCAN quasiparticle energies with their ground state, 2 runs (26 atoms, 1,043 bands, 100 eV screening cutoff): 45 s (8 k-points) and 1.8 min (16 k-points) on 16 vCPUs (AMD EPYC).", "G₀W₀@r²SCAN quasiparticle energies without the basis correction, with their ground state (26 atoms, 16 k-points, 1,043 bands, 100 eV screening cutoff): 3.2 min on 4 vCPUs (Intel Xeon).", "G₀W₀@r²SCAN quasiparticle energies with the basis correction, with their ground state (26 atoms, 16 k-points, 648 bands, 100 eV screening cutoff): 2.7 min on 4 vCPUs (Intel Xeon).", "r²SCAN+SOC single point with band energies (26 atoms, 24 k-points, with a search for the band edges over many further k-points): 34 s on 16 vCPUs (AMD EPYC).", "Together these used 73 vCPU-minutes."]}}